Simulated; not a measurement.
{"material": "A free film of polar orthorhombic (Pca2₁) ZrO2 with (111) faces, 5 layers of cations thick, at its crystal's own lattice, with 1 × (O replaced by N on the polarisation's positive face and O replaced by F on its negative one) in the cell", "series": ["A free film of polar orthorhombic (Pca2₁) ZrO2 with (111) faces, 5 layers of cations thick, at its crystal's own lattice. What changes is what cancels the polarisation's bound charge.", "A free film of a compound in the phase polar orthorhombic (Pca2₁) with (111) faces, 5 layers of cations thick, at its crystal's own lattice, with 1 × (O replaced by N on the polarisation's positive face and O replaced by F on its negative one) in the cell. What changes is the compound."], "method": "Plane-wave PAW DFT in VASP 6.6.1, with static nuclei and a 600 eV cutoff, on a neutral periodic film of Zr20O38FN with 14 Å of vacuum and a dipole correction. It was cut from the crystal's r²SCAN+rVV10 structure (indexed on a cell of 5.273, 5.062 and 5.085 Å at 90.0°, 90.0° and 90.0°), with a face of 7.175 × 7.310 Å at 60.8°. Energies are on a 1×2 k-mesh that is shifted off Γ. Levels are on a 2×2 one with Γ, which can miss a band's edge, and so are HSE06's energies, as differences from r²SCAN+rVV10's. One-shot HSE06 is HSE06's energy and levels on r²SCAN+rVV10's orbitals, without self-consistency. There is no vibrational energy, substrate or electrode. The learned potential PET-MAD, with an electrostatic term of ours, relaxed 894 arrangements of a face on 1 cut of the crystal, with the inside held, and then 39 whole films. With its steps, r²SCAN+rVV10 relaxed 6 structures, and this is the lowest that keeps the phase. The others ended +0.05, +0.15, +0.19, +0.29 and +0.39 eV from it. No larger cell was searched, and no other phase unless the film fell into it. Every atom was free, with no symmetry. The other functionals' values are single points on that structure and on its crystal's. By our own marks, a film keeps its phase if at most a twentieth of its middle layers' bonds break, as few are new, and as vectors they lie within 0.35 Å of the crystal's on average. A bond that moves by over 1.2 Å counts as broken.", "known_errors": ["We have no measured energy for this sort of ending.", "The crystals' ionisation energies in HSE06, one-shot or self-consistent, against 9 from photoemission on oxides and GaN: 7% off on average (our mark is 10%), and 3 are too large in size; the changes between them are 71% off (mark 50%), and 24 of 27 go the right way. This missed our marks.", "A search with twice the effort, from another seed, found a lower form, by over 0.02 J/m², in 3 of 34 films with an ending or moved ions that keep their phase. The largest gain was 0.09 J/m², or 8% of their mean surface energy.", "The records give the forms so found, but a film with no such start may have missed as much.", "In PBEsol, Quantum ESPRESSO's energies for each area differ from VASP's by 1.1% on average, in 82 of our bare films.", "On average over the 319 of our bare ZrO2 films that had both, one-shot HSE06 differs from self-consistent HSE06 by 0.2% in the energy for each area, +0.05 eV (+0.6%) in the ionisation energy and +0.12 eV (+2.4%) in the gap."], "thickness_at_the_crystal's_density_nm": 1.48, "r²SCAN+rVV10_phase": "Of the 53 bonds that its middle has as cut, it has broken 0, and it has made 0 new. As vectors they lie 0.03 Å from the crystal's. The coordination there is 6.7. So it keeps its phase.", "energies": {"about": "The film's energy over that of its crystal and the gases, for the area of its two faces, so it's their mean. The cell takes up 1 HF and 1 NH3 and gives off 2 H2O, as free molecules at 0 K.", "surface_energy_J_per_m2": {"r²SCAN+rVV10": 1.599, "r²SCAN": 1.364, "PBEsol": 1.295, "LDA": 1.539, "one-shot HSE06": 1.25, "spread_as_percent_of_the_main_value": 22}, "the_compound's_usual_phase": "monoclinic (P2₁/c)", "the_film's_energy_over_that_phase's_crystal_and_the_gases_meV_per_cation": {"r²SCAN+rVV10": 491.6, "r²SCAN": 439.6, "PBEsol": 422.2, "LDA": 479.7, "one-shot HSE06": 419.3}, "its_own_crystal's_part_of_that_meV_per_cation": {"r²SCAN+rVV10": 34.8, "r²SCAN": 50.0, "PBEsol": 52.3, "LDA": 40.1, "one-shot HSE06": 62.4}, "energy_of_the_change_from_the_bare_film_eV": {"for": "each pair of charges", "r²SCAN+rVV10": 0.06, "r²SCAN": 0.09, "PBEsol": 0.024, "LDA": 0.031, "one-shot HSE06": 0.025, "methods_agree_on_the_sign": "too close to tell"}}, "r²SCAN+rVV10_stress": {"about": "The film's stress beyond its crystal's, as the mean of its two faces. It's positive where a face would shrink, and x is along the cell's first axis.", "surface_stress_N_per_m": {"xx": 3.57, "yy": 3.07, "xy": 0.25}}, "r²SCAN+rVV10_polarisation": {"the_crystal's_bound_charge_by_formal_charges": "0.91 e on each face of the cell (32 μC/cm²), positive on the bottom", "opposite_charge_of_the_moved_ions_e": 1, "cations'_mean_shift_against_the_anions_along_x_y_and_the_normal_A": {"in_the_crystal": [0.205, -0.115, -0.169], "in_the_film's_middle": [0.195, -0.116, -0.18]}, "about_that_shift": "The film's is the crystal's, plus the mean change in each middle cation's offset from the centre of the 8 anions that are its nearest in the unstrained crystal. ", "that_shift_in_the_middle_along_the_crystal's_as_percent_of_it": 100}, "levels_eV": {"the_top's_vacuum_over_the_bottom's": {"r²SCAN+rVV10": 0.31, "r²SCAN": 0.32, "PBEsol": 0.31, "LDA": 0.32}, "about_the_edges": "Against the vacuum beside each face. The film's own edges are its last filled and first empty levels, wherever in the film they lie. The crystal's edges are those of the bulk, placed by the mean potential at the middle layers' cations, so they leave out surface states and confinement.", "the_film's_own_edges": {"r²SCAN+rVV10": {"top": {"ionisation_energy": 6.99, "electron_affinity": 2.82}, "bottom": {"ionisation_energy": 6.68, "electron_affinity": 2.51}, "gap": 4.17}, "one-shot HSE06": {"top": {"ionisation_energy": 7.63, "electron_affinity": 2.37}, "bottom": {"ionisation_energy": 7.32, "electron_affinity": 2.06}, "gap": 5.27}}, "the_crystal's_edges": {"r²SCAN+rVV10": {"top": {"ionisation_energy": 7.16, "electron_affinity": 2.77}, "bottom": {"ionisation_energy": 6.85, "electron_affinity": 2.46}, "gap": 4.39}, "one-shot HSE06": {"top": {"ionisation_energy": 7.9, "electron_affinity": 2.3}, "bottom": {"ionisation_energy": 7.59, "electron_affinity": 1.99}, "gap": 5.6}}, "change_in_the_crystal's_ionisation_energy_from_the_bare_film_as_the_faces'_mean": {"r²SCAN+rVV10": -0.44, "one-shot HSE06": -0.44, "methods_agree_on_the_sign": "yes"}, "a_triplet's_energy_over_this_state_in_r²SCAN+rVV10": "about 4.3. "}, "r²SCAN+rVV10_structure": {"about": "Coordinations are Hoppe's effective ones, with their weighted bond lengths. An anion's charge is Bader's, with its hydrogens'. A face's anions are those down to 1.2 Å under its outer layer of cations.", "space_group_within_0.05_A": "P1", "its_cut_leaves_two_like_faces": false, "the_crystal": {"coordination": 6.8, "bond_A": 2.148, "bader_charge_e": 2.68, "anions": ["4 O on 3 cations at 2.12 Å, -1.33 e", "4 O on 4 cations at 2.19 Å, -1.35 e"]}, "layers_of_cations_from_the_top": {"coordination": [5.8, 6.7, 6.7, 6.7, 5.5], "bond_A": [2.12, 2.146, 2.146, 2.158, 2.122], "bader_charge_e": [2.67, 2.69, 2.68, 2.65, 2.63]}, "spacings_between_them_A": [2.954, 2.972, 2.97, 2.933], "their_changes_from_the_crystal's_percent": [-0.4, 0.2, 0.1, -1.1], "each_face's_anions_and_any_foreign_ones_inside": {"top": ["1 F on 2 cations at 2.19 Å, -0.79 e", "1 O on 2 cations at 2.00 Å, -1.27 e", "4 O on 3 cations at 2.16 Å, -1.33 e", "2 O on 4 cations at 2.19 Å, -1.34 e"], "bottom": ["2 O on 2 cations at 2.05 Å, -1.31 e", "4 O on 3 cations at 2.16 Å, -1.35 e", "2 O on 4 cations at 2.18 Å, -1.36 e"], "inside": ["1 N on 4 cations at 2.14 Å, -1.64 e"]}, "cell_A": [[7.175, 0.0, 0.0], [3.572, 6.378, 0.0], [0.0, 0.0, 28.1]], "fractional_positions": {"F": "0.2501 0.2642 0.7509", "O": "0.7351 0.9595 0.7387; 0.3011 0.8664 0.7316; 0.7916 0.3357 0.7310; 0.1410 0.6361 0.7145; 0.6631 0.6843 0.6868; 0.1252 0.1889 0.6741; 0.5071 0.2699 0.6740; 0.9283 0.9534 0.6452; 0.3945 0.6462 0.6343; 0.9790 0.5477 0.6298; 0.4694 0.9936 0.6266; 0.7973 0.3385 0.6065; 0.3234 0.3615 0.5816; 0.7881 0.8659 0.5702; 0.1760 0.9493 0.5675; 0.5813 0.6370 0.5388; 0.0478 0.3386 0.5291; 0.6398 0.2305 0.5247; 0.1298 0.6780 0.5206; 0.4562 0.0215 0.5014; 0.9847 0.0433 0.4763; 0.4461 0.5468 0.4633; 0.8323 0.6378 0.4620; 0.2410 0.3171 0.4331; 0.7049 0.0275 0.4243; 0.2987 0.9129 0.4191; 0.7903 0.3609 0.4154; 0.1152 0.7079 0.3935; 0.1025 0.2276 0.3566; 0.4983 0.3150 0.3539; 0.8987 0.0132 0.3276; 0.3727 0.6881 0.3134; 0.9750 0.5808 0.3117; 0.4397 0.0473 0.3086; 0.7650 0.4002 0.2733; 0.3025 0.3865 0.2556; 0.7628 0.9125 0.2539; 0.1374 0.0055 0.2491", "Zr": "0.9728 0.0016 0.7132; 0.9794 0.4755 0.7047; 0.4681 0.0164 0.7045; 0.4670 0.5458 0.7040; 0.6568 0.6780 0.6057; 0.6422 0.1684 0.6043; 0.1385 0.2140 0.5998; 0.1256 0.7061 0.5959; 0.3173 0.3575 0.5002; 0.3067 0.8462 0.4969; 0.7949 0.9008 0.4947; 0.7853 0.3895 0.4908; 0.9753 0.0428 0.3964; 0.9651 0.5318 0.3908; 0.4575 0.5859 0.3879; 0.4478 0.0678 0.3849; 0.6466 0.7245 0.2949; 0.6064 0.2205 0.2847; 0.1201 0.2569 0.2830; 0.0872 0.7848 0.2797", "N": "0.6452 0.7277 0.3679"}}, "run_times": ["a crystal's r²SCAN+rVV10 relaxation in VASP, with steps from PET-MAD, 2 runs (12 atoms): 274 to 1,361 s each on 16 vCPUs (AMD EPYC).", "a search of the faces with the learned potential PET-MAD, 5 runs (60 atoms): 288 to 628 s each on 16 vCPUs (AMD EPYC, Intel Xeon).", "a film's r²SCAN+rVV10 relaxation in VASP, with steps from PET-MAD, 9 runs (60 atoms): 636 to 2,165 s each on 16 vCPUs (AMD EPYC).", "relaxations with the learned potential PET-MAD, 2 runs (60 atoms): 34 to 103 s each on 8 vCPUs (AMD EPYC, Intel Xeon).", "a film's single points in VASP, in r²SCAN+rVV10, r²SCAN, PBEsol and the LDA, with Bader's charges by critic2, 2 runs (60 atoms): 998 to 2,123 s each on 16 vCPUs (AMD EPYC).", "a film's r²SCAN+rVV10 single point in VASP, as a triplet (60 atoms): 2,679 s on 16 vCPUs (AMD EPYC).", "a film's one-shot HSE06 single point in VASP, after one in r²SCAN+rVV10, 2 runs (60 atoms): 1,203 to 2,053 s each on 16 vCPUs (AMD EPYC).", "a crystal's single points in VASP, in r²SCAN+rVV10, r²SCAN, PBEsol and the LDA, with Bader's charges by critic2 (12 atoms): 209 s on 8 vCPUs (Intel Xeon).", "a crystal's one-shot HSE06 single point in VASP, after one in r²SCAN+rVV10, 3 runs (12 atoms): 171 to 297 s each on 8 vCPUs (AMD EPYC).", "a crystal's single points in VASP, in r²SCAN+rVV10, r²SCAN, PBEsol and the LDA, with Bader's charges by critic2, 2 runs (12 atoms): 179 to 240 s each on 16 vCPUs (AMD EPYC).", "a molecule's r²SCAN+rVV10 relaxation in VASP, and its single points in the other functionals, 3 runs (2 to 4 atoms): 344 to 496 s each on 16 vCPUs (AMD EPYC, Intel Xeon)."]}